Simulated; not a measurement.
{"formula": "PdCu6Ga", "space_group": "P-6m2", "property": "plasma frequency and Fermi velocity", "method": {"name": "r²SCAN", "program": "The DFT code and BoltzTraP2 26.3.1", "known_error": "In our tests on 28 metals, its plasma frequencies missed the measured ones by 13% in the median and were mostly too high, most of all in the magnets Fe and FeSn, at 1.7 and 2.6 times the measured."}, "notes": ["BoltzTraP2 interpolated the bands from 444 irreducible k-points. The sums over the Fermi surface are at 300 K, without spin–orbit coupling. The plasma frequency is Drude's, unscreened. All electrons are taken to have one mean free path λ, which isn't calculated. Correlations that make electrons heavier are left out."], "values": {"plasma_frequency_eV": 6.17, "rms_fermi_velocity_1e5_m_per_s": 8.12, "resistivity_times_mean_free_path_1e-16_ohm_m2": 11.0, "lowest_plasma_frequency_eV": 5.88, "highest_plasma_frequency_eV": 6.7, "resistivity_times_mean_free_path_along_best_axis_1e-16_ohm_m2": 9.94, "resistivity_times_mean_free_path_along_worst_axis_1e-16_ohm_m2": 11.5}, "structure": {"cell": {"a": 5.181, "c": 4.226}, "sites": [["Pd", "1a", 0, 0, 0], ["Cu", "3j", 0.5017, 0.4983, 0], ["Cu", "3k", 0.8295, 0.1705, 0.5], ["Ga", "1d", "1/3", "2/3", 0.5]], "relaxed_in": "r²SCAN", "starting_structure": "a calculated one from the Alexandria database"}, "ground_state": {"method": "r²SCAN", "program": "dft", "energy_above_hull_meV_per_atom": 65, "magnetic_order": "none"}, "notes_on_the_results": {"notes": ["The plasma frequency is 5.88 eV in the ab plane and 6.70 along c, with a root mean square of 6.17. On their own k-mesh, these sums have 0.27 states per eV and atom at the Fermi level.", "The resistivity times λ is 11.5 × 10⁻¹⁶ Ω m² in the ab plane and 9.94 along c, with a harmonic mean of 11.0."]}, "run_times": {"this_property": ["r²SCAN single point with band energies, 2 runs (8 atoms, 576 k-points): 19 s (bands at 72 k-points) and 33 s (bands at 189 k-points) on 4 vCPUs (AMD EPYC).", "r²SCAN single point with band energies, 3 runs (8 atoms, 576 k-points): from 16 s (bands at 320 k-points) to 19 s (bands at 444 k-points) on 16 vCPUs (AMD EPYC), summing to 51 s.", "BoltzTraP2, band interpolation and Boltzmann transport, 3 runs (8 atoms, 4 bands): from 10 s (189 irreducible k-points) to 11 s (72 irreducible k-points) on 4 vCPUs (AMD EPYC), summing to 31 s.", "Together these used 19 vCPU-minutes."]}}